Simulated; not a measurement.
{"formula": "Ag3(AsO4)2", "space_group": "P1", "property": "relaxed structure and formation energy", "method": {"name": "r²SCAN", "program": "dft", "known_error": "On oxides and halides in our tests, it missed measured formation enthalpies by 0.07 eV per atom and volumes by 1% on average. Its competing phases and elements may have used any of our builds. Put on one zero, their energies agreed within 0.13 meV per atom in nine of ten, but about one magnetic run in fifty ended in another state."}, "notes": ["A learned potential took the relaxation's first steps, and DFT finished it. No distortion of lower symmetry was looked for, except any that an order of spins or orbitals brings, so the crystal may be unstable against one.", "The hull is built from a list of measured and predicted phases of these elements, in the same method. Most of those were relaxed by a learned potential and then loosely by DFT, which in a few left the potential's cell as it was.", "In our tests the cohesive energies of 22 transition metals missed by 0.4 eV per atom on average, and a compound carries its elements' errors in proportion.", "A label such as Ag1 counts that element's sites, in the structure's order.", "The formation energy is relative to fcc Ag, black As (not its usual form) and O₂ molecules.", "r²SCAN can choose the wrong magnetic order, or give one to a crystal that really has none."], "caution": "Some of these results are doubtful; see the notes after them.", "structure": {"cell": {"a": 5.747, "b": 5.919, "c": 5.991, "alpha": 93.48, "beta": 92.66, "gamma": 94.04}, "sites": [["Ag", "1a", 0, 0, 0], ["Ag", "1a", 0.2471, 0.498, 0.8554], ["Ag", "1a", 0.5368, 0.3061, 0.3469], ["As", "1a", 0.0194, 0.4906, 0.3498], ["As", "1a", 0.4885, 0.9954, 0.8379], ["O", "1a", 0.1635, 0.6516, 0.1699], ["O", "1a", 0.2289, 0.3699, 0.512], ["O", "1a", 0.2395, 0.8348, 0.739], ["O", "1a", 0.3398, 0.1864, 0.0182], ["O", "1a", 0.6438, 0.1478, 0.6695], ["O", "1a", 0.6567, 0.8373, 0.9934], ["O", "1a", 0.8155, 0.6024, 0.4977], ["O", "1a", 0.8583, 0.2631, 0.2013]], "relaxed_in": "r²SCAN", "before_relaxation": {"source": "a calculated one from the Alexandria database", "space_group": "R3", "cell": {"a": 8.151, "c": 11.186}, "sites": [["Ag", "9b", 0.0039, 0.7373, 0], ["As", "3a", 0, 0, 0.2396], ["As", "3a", 0, 0, 0.766], ["O", "3a", 0, 0, 0.3885], ["O", "3a", 0, 0, 0.9313], ["O", "9b", 0.166, 0.7225, 0.8485], ["O", "9b", 0.2119, 0.4329, 0.3908]]}}, "values": {"formation_energy_eV_per_atom": -0.696, "energy_above_hull_meV_per_atom": 115, "cohesive_energy_eV_per_atom": 3.55, "band_gap_eV": 0.42, "gap_is_direct": false, "least_direct_gap_eV": 0.53, "density_g_per_cm3": 4.93, "volume_Å3_per_atom": 15.59, "magnetic_order": "ferrimagnetic", "kind_of_order_is_decided_in_this_method": true, "net_moment_μB_per_formula_unit": 1.0, "dimensions_of_bonding": 3, "is_polar": true, "nearest_neighbours_Å": {"As–O": 1.65, "Ag–O": 2.1}, "neighbours": {"Ag1": "6 O (5 at 2.13 to 2.57 and 1 at 2.99 Å)", "Ag2": "4 O at 2.13 to 2.22 Å [AgO₄, with angles of 85 to 165°]", "Ag3": "5 O at 2.10 to 2.39 Å", "As1 and As2": "4 O at 1.65 to 1.80 Å [AsO₄ tetrahedron, angles 95 to 121°]", "O1": "1 As at 1.69 Å and 2 Ag at 2.13 and 2.57 Å", "O2, O3 and O8": "1 As at 1.72 to 1.75 Å and 2 Ag at 2.10 to 2.34 Å", "O4": "1 As at 1.80 Å and 3 Ag (1 at 2.17, 1 at 2.22 and 1 at 2.27 Å)", "O5": "1 As at 1.65 Å and 2 Ag at 2.28 and 2.99 Å", "O6": "1 As at 1.68 Å and 1 Ag at 2.13 Å (As–O–Ag 106°)", "O7": "1 As at 1.65 Å and 1 Ag at 2.39 Å (As–O–Ag 90°)"}, "shortest_distances_of_other_pairs_Å": {"Ag–As": 2.91, "Ag–Ag": 3.36}, "lowest_mixture_of_other_formulas": [{"formula": "Ag2AsO4", "space_group": "Fddd", "share_of_atoms": 0.718, "formation_energy_eV_per_atom": -0.79, "structure_is_by_analogy": true}, {"formula": "AgAs2O6", "space_group": "C2/c", "share_of_atoms": 0.231, "formation_energy_eV_per_atom": -1.049, "structure_is_from": "our own calculations"}, {"formula": "O2", "space_group": "C2/m", "share_of_atoms": 0.051, "formation_energy_eV_per_atom": -0.028, "structure_is_from": "the Materials Project"}], "energy_above_that_mixture_meV_per_atom": 115}, "notes_on_the_results": {"notes": ["The crystal's relaxation moved far from the starting structure.", "The crystal's relaxation began in space group R3 with 13 atoms in the primitive cell, and didn't keep that symmetry.", "Through its 6 O, Ag1 shares edges with 1 Ag and 2 As, and corners with 4 Ag (Ag–O–Ag 100 to 153°) and 2 As. Through its 4 O, Ag2 shares an edge with 1 Ag, and corners with 3 Ag (Ag–O–Ag 100 to 121°) and 4 As. Through its 5 O, Ag3 shares an edge with 1 As, and corners with 5 Ag (Ag–O–Ag 106 to 153°) and 3 As. Through its 4 O, As1 shares an edge with 1 Ag, and corners with 5 Ag. Through its 4 O, As2 shares edges with 2 Ag, and corners with 4 Ag.", "Another structure of this formula, one built by analogy with a form of Cu₃As₂O₈, in space group P2_1/c, lies 75 meV per atom below the crystal. That structure has a formation energy of −0.770 eV per atom and 13.5 Å³ per atom, and is listed with 26 atoms in its primitive cell. On its own mesh of k-points, that structure's gap is 0.5 eV in r²SCAN (a full calculation may find another magnetic order, and a gap that differs by about 1 eV).", "Against the structure on which the magnetic orders were first compared, the lowest one's relaxation strains the crystal by up to 6.6% and shifts atoms by up to 0.53 Å.", "The band gap runs from the top of the valence bands at a point near k = (0.4, 0.4, 0.18) in the majority spin to the bottom of the conduction bands at the zone-boundary point k = (0, 0.5, −0.5) in the other. The least direct gap within one spin lies at a point near k = (0.44, 0.38, 0.24). Here k is in the reciprocal axes of the conventional cell.", "Without a U, the gap in r²SCAN of a compound with moments on an open d shell can be several times too narrow."]}, "run_times": {"relaxation_and_ground_state": ["The learned potential PET-MAD, first guess at the structure, which DFT may not use (13 atoms): 9 s on 4 vCPUs (AMD EPYC).", "r²SCAN single point, 7 runs (13 atoms): from 6 s (108 k-points, light settings) to 39 s (48 k-points, spin-polarised) on 4 vCPUs, summing to 2.1 min.", "r²SCAN single point, 18 runs (spin-polarised): from 12 s (13 atoms, 200 k-points) to 92 s (26 atoms, 128 k-points) on 16 vCPUs (Intel Xeon), summing to 9.2 min.", "r²SCAN relaxation, 6 runs (spin-polarised): from 16 s (13 atoms, 90 k-points, 2 steps) to 2.0 min (13 atoms, 108 k-points, 15 steps) on 16 vCPUs (Intel Xeon), summing to 6.2 min.", "r²SCAN single point with band energies, 3 runs (13 atoms, 256 k-points, spin-polarised): from 48 s (bands at 38 k-points) to 1.8 min (bands at 345 k-points) on 16 vCPUs (Intel Xeon), summing to 3.7 min.", "Together these used 5.2 vCPU-hours."]}}